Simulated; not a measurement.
{"formula": "Au6GaSi", "space_group": "P-1", "property": "electric field gradients and quadrupole couplings", "method": {"name": "r²SCAN", "program": "dft", "known_error": "These runs use's own PAW data, which differ from the ground state's."}, "notes": ["The gradients are for atoms at rest. Vzz is the tensor's principal value of largest size. A coupling is the size of eQVzz/h, for the isotope's tabulated quadrupole moment Q (Stone, IAEA, INDC(NDS)-0833, 2021). A site's number counts its element's sites in the structure's order.", "Spin–orbit coupling is left out, which can move the gradients at and beside Au. In our tests it moved some heavy elements' by next to nothing, and Bi's in Bi₂Se₃ by over half."], "caution": "Some of these results are doubtful; see the notes after them.", "values": {"sites": {"Au1": {"Vzz_1e21_V_per_m2": -3.93, "asymmetry": 0.44, "Vzz_axis": "at 73° to its shortest bond (to Si)", "isotope": "197Au", "quadrupole_coupling_size_MHz": 52.0, "highest_NQR_line_MHz": 26.8}, "Au2": {"Vzz_1e21_V_per_m2": -16.2, "asymmetry": 0.71, "Vzz_axis": "towards a neighbouring Au", "isotope": "197Au", "quadrupole_coupling_size_MHz": 214, "highest_NQR_line_MHz": 116}, "Au3": {"Vzz_1e21_V_per_m2": -4.98, "asymmetry": 0.74, "Vzz_axis": "towards a neighbouring Si", "isotope": "197Au", "quadrupole_coupling_size_MHz": 65.9, "highest_NQR_line_MHz": 35.8}, "Ga": {"Vzz_1e21_V_per_m2": 9.92, "asymmetry": 0.92, "isotope": "69Ga", "quadrupole_coupling_size_MHz": 41.0, "highest_NQR_line_MHz": 23.2}, "Si": {"Vzz_1e21_V_per_m2": 4.87, "asymmetry": 0.64}}}, "structure": {"cell": {"a": 5.382, "b": 5.732, "c": 5.868, "alpha": 60.86, "beta": 71.24, "gamma": 70.47}, "sites": [["Au", "2i", 0.0091, 0.7437, 0.5001], ["Au", "2i", 0.2622, 0.5312, 0.9408], ["Au", "2i", 0.4899, 0.0161, 0.7424], ["Ga", "1a", 0, 0, 0], ["Si", "1h", 0.5, 0.5, 0.5]], "relaxed_in": "r²SCAN", "starting_structure": "a calculated one from the Alexandria database"}, "ground_state": {"method": "r²SCAN", "program": "dft", "energy_above_hull_meV_per_atom": 102, "magnetic_order": "none"}, "notes_on_the_results": {"notes": ["By Löwdin's projections in the DFT code, Au1's d orbitals hold 9.67 electrons, and dxy + dx²−y² − (dxz + dyz)/2 − dz² is 0.00, with z along the axis of Vzz; Au2's d orbitals hold 9.67 electrons, and dxy + dx²−y² − (dxz + dyz)/2 − dz² is −0.02, with z along the axis of Vzz; Au3's d orbitals hold 9.67 electrons, and dxy + dx²−y² − (dxz + dyz)/2 − dz² is +0.07, with z along the axis of Vzz. These counts move charge from anions to cations, so they compare only between sites with like neighbours, and to about 0.03 electron. A positive imbalance makes Vzz more positive, but uneven p orbitals, which aren't counted, often outweigh it.", "The gradient at Au1, Au2 and Au3 is less sure than the known error says. Those of linear gold(I) were 11 to 38% too small, and those of square-planar gold(III) up to 1.9 mm/s off, most of all where the measured one is near zero.", "At Ga and Si, a coarser mesh of k-points may change the gradient by up to a quarter, or by 0.04 × 10²¹ V/m² where it is small.", "Where the asymmetry is near 1, Vzz's sign and axis say little."]}, "run_times": {"this_property": ["r²SCAN single point with electric field gradients (8 atoms, 2,730 k-points): 2.8 min on 16 vCPUs (Intel Xeon).", "r²SCAN single point with electric field gradients on a coarser k-mesh as a check (8 atoms, 1,320 k-points): 53 s on 16 vCPUs (Intel Xeon).", "r²SCAN single point (8 atoms, 648 k-points): 58 s on 16 vCPUs (Intel Xeon).", "Together these used 75 vCPU-minutes."]}}